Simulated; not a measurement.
{"formula": "CsLiIn2Cl8", "space_group": "R-3", "property": "refractive index and optical absorption", "method": {"name": "r²SCAN+rVV10 by independent particles, moved to HSE06's gap, without excitons, local fields, phonons or spin–orbit coupling", "program": "dft", "known_error": "In our tests on 54 crystals with direct gaps over 1.2 eV, it missed the refractive index measured below the gap by 3% on average, while Abbe numbers were about a quarter too high, and absorption near the edge was often only half the measured."}, "notes": ["The onsets rest on HSE06's gap, which is too narrow in such halides, and leave out excitons, which lower a real edge and so take back part of that error. In our tests on five, that gap lay from 1.5 eV under the measured edge of absorption to 0.3 above it.", "The remaining notes are on the crystal's structure and ground state.", "The gap of a halide in r²SCAN+rVV10 is typically 25 to 35% too narrow, by our tests."], "structure": {"cell": {"a": 6.467, "c": 27.171}, "sites": [["Cs", "3a", 0, 0, 0], ["Li", "3b", 0, 0, 0.5], ["In", "6c", 0, 0, 0.2424], ["Cl", "6c", 0, 0, 0.3302], ["Cl", "18f", -0.0039, 0.3537, 0.2202]], "relaxed_in": "r²SCAN+rVV10", "starting_structure": "a calculated one from the Alexandria database"}, "values": {"refractive_index_at_long_wavelengths": 1.74, "electronic_permittivity": 3.04, "refractive_index_at_589_nm": 1.77, "refractive_index_at_589_nm_by_polarisation": {"across c": 1.78, "along c": 1.75}, "birefringence_at_long_wavelengths": 0.026, "birefringence_at_589_nm": 0.029, "abbe_number": 36, "onset_of_direct_absorption_at_1_per_μm_eV": 5.01, "onset_above_band_gap_eV": 0.01, "onset_of_direct_absorption_at_10_per_μm_eV": 5.42, "direct_absorption_at_589_nm_per_μm": 0, "efficiency_of_an_ideal_solar_cell_0.5_μm_thick_by_direct_absorption_percent": 0.0}, "ground_state": {"method": "r²SCAN+rVV10", "program": "dft", "energy_above_hull_meV_per_atom": 50, "magnetic_order": "none"}, "notes_on_the_results": {"notes": ["Every transition is moved up by 0.88 eV, which makes the least direct gap 5.00 eV, as in HSE06. That is also its band gap.", "The transition across r²SCAN+rVV10's least direct gap, at Γ, is allowed: its Kane energy 2|p|²/m is 2.98 eV, as a mean over polarisations (4.5 across c and 0.00 along c). That is summed over the 2 transitions within about 0.03 eV of the lowest. Another strong transition lies only 0.08 eV higher, and isn't counted.", "The polarisations' onsets lie close together: their spread, from where one reaches 1 per μm to where all do, is 0.07 eV.", "Up to 12 eV, the mean ε₂, smoothed by 0.1 eV, has peaks of 1.9 at 5.9 eV, 1.8 at 6.6 eV and 3.9 at 10.2 eV."]}, "run_times": {"this_property": ["HSE06 single point with band energies (12 atoms, 25 k-points, bands at 4 k-points): 20 s on 16 vCPUs (Intel Xeon).", "r²SCAN+rVV10 single point with independent-particle optics (12 atoms, 49 k-points, 106 bands, k·p interpolation between the k-points): 38 s on 4 vCPUs (Intel Xeon).", "r²SCAN+rVV10 single point with independent-particle optics (12 atoms, 49 k-points, 1 k-point for the optics, 30 empty bands): 29 s on 4 vCPUs (Intel Xeon).", "Together these used 9.8 vCPU-minutes."]}}